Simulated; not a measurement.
{"formula": "CaPtGeO6", "space_group": "P-31c", "property": "band gap", "method": {"name": "HSE06, without phonons or spin–orbit coupling", "program": "dft", "known_error": "In our one test on a magnet of a 4d or 5d metal HSE06's gap was about 2 eV wider than the measured one, and in 44 magnetic insulators of 3d metals it missed by 0.7 eV on average."}, "notes": ["HSE06's band edges were sought on its k-mesh, at points where the ground state's bands lie at or near their edges, and where its own levels pointed to a narrower gap. So a place that symmetry doesn't fix is usually taken from those bands, and is only rough.", "HSE06 with spin–orbit coupling isn't set up here for magnets.", "Spin–orbit coupling, which is left out, may change this gap.", "Coordinates of k are in the reciprocal axes of the conventional cell.", "The remaining notes are on the crystal's structure and ground state.", "The magnetic orders were compared without spin–orbit coupling, which is strong on Pt, and can change which is lowest.", "r²SCAN can choose the wrong magnetic order, or give one to a crystal that really has none."], "caution": "Some of these results are doubtful; see the notes after them.", "values": {"band_gap_eV": 0.57, "gap_type": "indirect", "valence_top_at": "near k = (0.33, 0.33, 0.17)", "conduction_bottom_at": "A", "least_direct_gap_eV": 0.77, "least_direct_gap_at": "near k = (0.33, 0.33, 0.17)", "band_gap_with_spin_orbit_eV": null, "sizes_of_the_largest_moments_within_atomic_spheres_μB": {"Pt": 0.46, "O": 0.22}}, "structure": {"cell": {"a": 5.067, "c": 10.054}, "sites": [["Ca", "2b", 0, 0, 0], ["Pt", "2c", "1/3", "2/3", 0.25], ["Ge", "2d", "2/3", "1/3", 0.25], ["O", "12i", 0.0089, 0.3682, 0.6469]], "relaxed_in": "r²SCAN", "starting_structure": "a calculated one from the Alexandria database"}, "ground_state": {"method": "r²SCAN", "program": "dft", "energy_above_hull_meV_per_atom": 99, "band_gap_eV": 0.22, "band_gap_with_spin_orbit_eV": 0.0, "magnetic_order": "antiferromagnetic"}, "notes_on_the_results": {"notes": ["HSE06 can hold up moments and open a false gap in a compound of a 4d or 5d metal that is really a metal, as many ruthenates and molybdates are.", "The remaining notes are on the crystal's structure and ground state.", "By the formula's charges, its Pt has four 5d electrons, and in an octahedron spin–orbit coupling usually leaves such an ion with no moment (J = 0). So the real crystal may well have no moments on Pt, and no order of them. In our tests K₂OsBr₆ and Ba₂YIrO₆ kept their moments even with the coupling, though both are really non-magnetic (Warzanowski et al., doi:10.1103/PhysRevB.108.125120, 2023; and Hammerath et al., arXiv:1707.06027, 2017)."]}, "run_times": {"this_property": ["HSE06 single point with band energies, 3 runs (18 atoms, 32 k-points, spin-polarised): from 72 s to 78 s (both of those: bands at 2 k-points) on 16 vCPUs (AMD EPYC), summing to 3.8 min.", "PBEsol+U single point, 4 runs (18 atoms, 12 k-points, spin-polarised): 8 to 12 s each on 4 vCPUs (AMD EPYC), summing to 41 s.", "PBEsol+U search for the lowest filling of the orbitals (18 atoms, 12 k-points, spin-polarised, light settings): 7 s on 4 vCPUs (AMD EPYC).", "Together these used 64 vCPU-minutes."]}}